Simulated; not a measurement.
{"formula": "TmScO2Te", "space_group": "P2_1/m", "property": "orbital make-up of the electronic states", "method": {"name": "r²SCAN, with Löwdin's projections of the states", "program": "our DFT code", "known_error": "In our tests on 61 crystals, our DFT code and VASP agreed within 0.05 eV on a centre and 1 point on a share nine times in ten, but another choice of orbitals often changes a share by 10 to 60% of itself, and typically moves a centre by 0.1 eV, or by 0.3 for an early metal's d and 0.7 for a metal's p."}, "notes": ["Our DFT code projects the states on free atoms' orbitals, made orthogonal by Löwdin's method, and our own script averages over energy, so counts and shares are approximate.", "A shell's centre is the mean energy of the middle 80% of its filled states, over all its element's atoms, and its marks are the means around their 10% and 90% points. Its count includes its share of the bonds, so a formally empty shell has one too.", "What a shell has below the lowest energy that is counted, as in the 2s bands of N, O and F, is left out, so its count can be short.", "Energies are from the valence-band top, and states are counted down to −12 eV, or −17 for Te 5s. A shell may have gaps between its marks, so its centre is a mean and needn't be a level. Weight in a distant band can pull a mark far out, and the centre too.", "The shares of the highest filled and the lowest empty state are means over any states that are degenerate with them. Those within 0.3 eV can differ, since a flatter band nearby can outweigh that state.", "The rest of the states lies in shells that aren't named, such as most elements' outer s, or in no orbital, as between the atoms. Most metals' empty p shells aren't projected on, so their neighbours' counts and shares take in part of that weight.", "The d shells of Tm and Sc are wide enough to take in part of the neighbours' states, so their weight in the filled states can be too high.", "These states are calculated without spin–orbit coupling, which would split Te 5p.", "The remaining notes are on the crystal's structure and ground state.", "Tm is calculated as trivalent, with its 4f electrons held in the core, so their moment and levels are left out. Its PAW file is pslibrary's, regenerated with an added f projector that was set by agreement with VASP.", "Tm's empty 4f level may really lie below the conduction band, and narrow the gap.", "The gap in r²SCAN is typically 20 to 30% too narrow, by our tests.", "With spin–orbit coupling a gap in r²SCAN is usually too narrow, so it needn't be nearer the real one than the gap without.", "The ground state's values with spin–orbit coupling are our DFT code's without it, plus the changes that VASP finds in r²SCAN, since our DFT code can't add it with our PAW files that hold 4f electrons in the core."], "caution": "The crystal's structure or ground state is in some doubt; see the notes after the results.", "structure": {"cell": {"a": 6.556, "b": 3.947, "c": 7.372, "beta": 107.6}, "sites": [["Tm", "2e", 0.1721, 0.25, 0.4249], ["Sc", "2e", 0.1462, 0.25, 0.9128], ["O", "2e", 0.9805, 0.25, 0.6275], ["O", "2e", 0.9848, 0.25, 0.1134], ["Te", "2e", 0.5423, 0.25, 0.2489]], "relaxed_in": "r²SCAN", "starting_structure": "a calculated one from the Alexandria database"}, "values": {"filled_shells": {"Tm 5d": {"electrons_per_atom": 1.4, "centre_eV": -4.6, "lower_mark_eV": -8.1, "upper_mark_eV": -1.7}, "Sc 3d": {"electrons_per_atom": 1.3, "centre_eV": -4.46, "lower_mark_eV": -6.4, "upper_mark_eV": -1.8}, "O 2p": {"electrons_per_atom": 4.9, "centre_eV": -4.81, "lower_mark_eV": -6.0, "upper_mark_eV": -3.2}, "Te 5s": {"electrons_per_atom": 1.7, "centre_eV": -10.82, "lower_mark_eV": -11.2, "upper_mark_eV": -9.7}, "Te 5p": {"electrons_per_atom": 4.8, "centre_eV": -2.23, "lower_mark_eV": -4.0, "upper_mark_eV": -0.9}}, "shares_within_0.3_eV_of_the_valence_band_top_percent": {"Te 5p": 81, "Tm 5d": 8, "Sc 3d": 6, "O 2p": 4, "the rest": 1}, "shares_within_0.3_eV_of_the_conduction_band_bottom_percent": {"Sc 3d": 53, "Tm 5d": 26, "O 2p": 6, "Te 5p": 1, "the rest": 14}, "shares_of_the_highest_filled_state_percent": {"Te 5p": 81, "Tm 5d": 8, "Sc 3d": 7, "O 2p": 4, "the rest": 1}, "shares_of_the_lowest_empty_state_percent": {"Tm 5d": 41, "Sc 3d": 37, "O 2p": 5, "the rest": 16}}, "ground_state": {"method": "r²SCAN", "program": "our DFT code", "energy_above_hull_meV_per_atom": 0, "magnetic_order_without_4f_moments": "none"}, "notes_on_the_results": {"notes": ["The remaining notes are on the crystal's structure and ground state.", "The ground state's band edges weren't searched for again with spin–orbit coupling, so its gap with that may be too wide."]}, "run_times": {"this_property": ["Our DFT code, r²SCAN single point with density of states (10 atoms, 112 k-points, 1,008-point k-mesh for the density of states): 25 s on 16 vCPUs (Intel Xeon)."]}}